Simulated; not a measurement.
{"formula": "Y2S", "space_group": "P-3m1", "property": "optical response and colour of a metal", "method": {"name": "r²SCAN+rVV10", "program": "dft", "known_error": "In our tests on 21 metals, its reflectance near 633 nm missed the measured one by 4 percentage points in the median, but by 19 to 28 in copper, TiN and AuAl₂, and in an earlier test by 38 in VN."}, "notes": ["The spectrum is that of independent particles, without local fields or spin–orbit coupling. The free electrons' damping isn't calculated, but taken as 0.1 eV. The transitions between bands are smeared by 0.1 eV, and their lifetimes, which would smooth peaks and dips, are left out.", "A reflectance is a flat surface's at normal incidence, and the colour is that of its mirror reflection in daylight. They and ε are means over polarisations. The film is free-standing and has that mean ε, and the sunlight is AM1.5G. The sphere is far smaller than the wavelength, and a value for a range is a mean over photon energy.", "These are the figures of the magnetic order that is given, and can change much with that order. The plasma energy and colour can be far off if the moments are false. Local fields would change ε most for light polarised perpendicular to its layers.", "The lowest plasmon is taken as the first energy at which ε₁ rises through zero with an ε₂ under 2, or under 5 if that zero is sharp. The strongest peak of energy loss can lie far higher. Over 8 eV ε₁ often grazes zero, so the plasmon can be many eV wide, and another zero could have counted. Its energy hasn't been tested against measurement."], "caution": "The crystal's structure or ground state is in some doubt; see the notes after the results.", "values": {"unscreened_plasma_energy_of_free_electrons_eV": 1.75, "least_unscreened_plasma_energy_over_polarisations_eV": 1.44, "polarisation_of_plasmon_and_onset": "across c", "lowest_plasmon_eV": 13.08, "interband_onset_eV": null, "reflectance_percent": {"450 nm": 41, "550 nm": 45, "633 nm": 53, "650 nm": 53}, "permittivity_at_633_nm": {"ε1": -3.7, "ε2": 13}, "interband_ε2": {"0.5 eV": 36, "0.75 eV": 39, "1 eV": 39, "1.25 eV": 27, "1.5 eV": 17, "2 eV": 12, "3 eV": 5.2, "5 eV": 5.7}, "plasmonic_quality_−ε1/ε2_at_633_nm": 0.29, "colour_CIELAB": {"L*": 75, "a*": 3, "b*": 7, "C*": 8}, "sunlight_absorbed_by_an_opaque_piece_percent": 47, "daylight_through_a_10_nm_film_percent": 41, "width_of_hyperbolic_range_eV": 0.0, "absorption_of_a_small_sphere_in_water_um2_per_um3": {"400 to 700 nm": 31, "700 to 1350 nm": 6.8}, "mean_interband_ε2_from_800_to_2500_nm": 32}, "structure": {"cell": {"a": 3.773, "c": 18.812}, "sites": [["Y", "2c", 0, 0, 0.2458], ["Y", "2d", "1/3", "2/3", 0.0865], ["Y", "2d", "1/3", "2/3", 0.4202], ["S", "1a", 0, 0, 0], ["S", "2d", "1/3", "2/3", 0.6675]], "relaxed_in": "r²SCAN+rVV10", "starting_structure": "a calculated one from the Alexandria database"}, "ground_state": {"method": "r²SCAN+rVV10", "program": "dft", "energy_above_hull_meV_per_atom": 31, "magnetic_order": "antiferromagnetic"}, "notes_on_the_results": {"notes": ["The free electrons' plasma energy is 1.75 eV (1.9 across c and 1.4 along c). The plasmon is given for light polarised across c, where the crystal conducts best. That polarisation's ε₁ first rises through zero at 0.27 eV, but with an ε₂ of 47 that is too damped to count as a plasmon. The lowest zero that is sharp, or has little loss, is the plasmon at 13.08 eV. By axis, the lowest plasmons are: none under 8 eV (a zero at 0.27 eV is too damped) across c and 6.29 eV (a zero at 0.10 eV is too damped) along c.", "Up to 8 eV, the mean ε₂ of the transitions between bands has a local peak of 6.2 at 5.2 eV. For light polarised across c, the ε₂ of the transitions between bands is already over 1 at 0.3 eV, the lowest energy that is looked at, so no onset is given. A clear window, in which it stays under 1 just above the plasmon, is looked for only where the plasmon lies under 5 eV.", "At 633 nm, depending on the polarisation, it reflects 51% across c and 57% along c, a contrast of 6 points.", "Between 0.5 and 5 eV, a small sphere of it in water absorbs with its most prominent peak at 2.96 eV, where its cross-section for each volume is 47 μm² per μm³ and ε is −1.4 + 5.0i for the polarisation that absorbs most. The sphere's plasmon needs ε₁ near −3.5 and a small ε₂.", "From 6.46 eV to 7.29 eV, ε₁ is negative for one polarisation and positive for another, and that is the widest of several such stretches. But to count as hyperbolic it has to be larger in size than ε₂ in both, and no such range is 0.05 eV wide. Within that stretch it comes nearest at 6.76 eV, where ε is −0.86 + 4.1i across c and 0.79 + 3.8i along c.", "The remaining notes are on the crystal's structure and ground state.", "Another structure of this formula, one from OQMD in space group P4/nmm, lies 22 meV per atom below the crystal.", "DFT often gives a metal weak moments that the real one lacks, so this one's may not be real."]}, "run_times": {"this_property": ["r²SCAN+rVV10 single point with independent-particle optics (9 atoms, 450 k-points, 138 bands, k·p interpolation between the k-points, spin-polarised): 95 s on 16 vCPUs (Intel Xeon)."]}}